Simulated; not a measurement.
{"formula": "BiTeI", "space_group": "P2_1/m", "property": "point defect", "of": {"defect": "Pb on Bi's site"}, "method": {"name": "HSE06 supercell at one k-point, with the atoms held where r²SCAN+rVV10 left them after a search in PBEsol, and corrected for its size", "program": "VASP 6.6.1, with our DFT code for the band gap and the permittivities, and pydefect 0.10.1 for the correction"}, "notes": ["Charges from +1 to −1 were calculated, in a supercell of 48 atoms whose images lie 13.5 Å apart. There, at one mean-value k-point, away from Γ, VASP relaxed nine defect structures with PBEsol, and then, with r²SCAN+rVV10, the best at each charge that the defect held. A relaxation stops, often at its first step in the second functional, once it is predicted to gain under 4 meV more in the first or 8 meV in the second, and that gain is counted. One that runs out of steps may have up to 50 meV left. The size correction (after Kumagai and Oba) uses a static permittivity of 8 to 36 by axis.", "Spin–orbit coupling is left out, and could move a level in the 6p shell of Pb by half an eV or more, though hardly one in its 6s shell.", "Only the nearest neighbours are listed, so longer bonds may be left out.", "The remaining notes are on the crystal's structure and ground state.", "Without spin–orbit coupling, the gap in r²SCAN+rVV10 of a compound of Pb, Bi or Po can be far wider than the real one, as it is in PbTe and Bi₂Te₃.", "With spin–orbit coupling a gap in r²SCAN+rVV10 is usually too narrow, so it needn't be nearer the real one than the gap without."], "caution": "Some of these results are doubtful; see the notes after them.", "values": {"host_band_gap_eV": 1.73, "stable_charges": [0, -1], "transition_levels": [{"charges": "0/-1", "above_valence_band_eV": null, "below_conduction_band_eV": null}]}, "structure": {"cell": {"a": 6.97, "b": 4.36, "c": 7.677, "beta": 90.81}, "sites": [["Bi", "2e", 0.0129, 0.25, 0.2288], ["Te", "2e", 0.7359, 0.25, 0.9208], ["I", "2e", 0.273, 0.25, 0.5887]], "relaxed_in": "r²SCAN+rVV10", "starting_structure": "a calculated one from the Alexandria database"}, "ground_state": {"method": "r²SCAN+rVV10", "program": "our DFT code", "energy_above_hull_meV_per_atom": 10, "magnetic_order": "none"}, "notes_on_the_results": {"notes": ["VASP then ran HSE06 on two of the defect's structures and on the perfect cell, with the atoms held. Those are the states that were stable in r²SCAN or might become so, and the hybrid hasn't tested any other charge. The valence-band top is the perfect cell's highest level, moved by r²SCAN's step from its k-point to the true top, and the gap of 1.7 eV is HSE06's by our DFT code. These values leave out spin–orbit coupling, which narrows the ground state's gap by 1.02 eV.", "A carrier that is widely spread in r²SCAN isn't shown to be localised in the hybrid. In so small a cell its exchange with itself and the size correction then make its level too deep, so that isn't settled. In our tests such acceptors came out 0.15 to 0.35 eV deeper than measured.", "As the Fermi level rises through the gap, the defect's charge goes from 0 to −1. (0/−1) isn't settled, and came out 0.29 eV above the valence-band top and 1.43 eV below the conduction-band bottom. No positive state was found to be stable in the gap.", "Counting from the valence-band top, the study from r²SCAN+rVV10's energies, in the same gap, has (0/−1) not settled.", "At a charge of −1, it has 3 Te at 3.15 Å and 3 I at 3.33 Å, where Bi had 3 Te at 3.03 Å and 3 I at 3.28 Å. At a charge of 0, with one unpaired electron and 60% of the atoms' spin on three Te and one Pb, it has 3 Te at 3.08 Å and 3 I at 3.29 Å, where Bi had 3 Te at 3.03 Å and 3 I at 3.28 Å.", "At a charge of 0 the structure wasn't relaxed in the hybrid, and may spread the hole too far in so polar a crystal, so its level may be deeper.", "The remaining notes are on the crystal's structure and ground state.", "The crystal lies 10 meV per atom above another structure of this formula, one from the Materials Project in space group P3m1."], "on_the_method": {"known_error": "Only two deep acceptors' levels were checked, which were 0.06 and 0.13 eV deeper than measured."}}, "run_times": {"this_property": ["Our DFT code, r²SCAN single point, 2 runs (6 atoms): 10 s (48 k-points) and 14 s (168 k-points) on 4 vCPUs (Intel Xeon).", "Our DFT code, r²SCAN single point with band energies, 4 runs (6 atoms): from 11 s (105 k-points, bands at 4 k-points) to 26 s (48 k-points, bands at 95 k-points) on 4 vCPUs (Intel Xeon), summing to 65 s.", "Our DFT code, HSE06 single point with band energies (6 atoms, 48 k-points, bands at 5 k-points): 60 s on 16 vCPUs (AMD EPYC).", "Our DFT code, r²SCAN DFPT Γ-point phonons, permittivity and Born charges with their ground state (6 atoms, 72 k-points, 270-point k-mesh for the density and further k-points of its own for the field's response): 55 s on 16 vCPUs (AMD EPYC).", "pydefect, finite-size charge corrections, 18 runs: 2 to 5 s each on 4 vCPUs (AMD EPYC), summing to 67 s.", "Its runs, timed or not, include those on the perfect crystal, and the semilocal search for the defect's structures."]}}